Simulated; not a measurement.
{"formula": "Ca2FeTeO6", "space_group": "P-1", "property": "phonon spectrum", "method": {"name": "harmonic phonons by finite displacements in r²SCAN+U", "program": "Our DFT code for the forces and phonopy 4.13 for the interpolation, with our own scripts for the force constants and sums", "known_error": "In our tests of r²SCAN, 11 of 136 crystals with a measured structure had an imaginary mode, and in 7 crystals whose lowest mode was at 20i to 73i cm⁻¹, VASP's lay within 9 cm⁻¹ of it."}, "notes": ["The force constants are from frozen waves at 8 distinct wavevectors, on a superlattice that is at least 11 Å across.", "The LO–TO splitting is from Born charges and ε∞ found by perturbation theory in our DFT code with PBEsol+U, on the crystal as relaxed in PBEsol+U, with a U of 3.5 eV on Fe, so the longitudinal modes and the highest frequency are less sure than the rest.", "The optical frequencies at Γ are without the shift of the longitudinal modes.", "The zone's boundary is listed only where a wave doubles the cell.", "The dispersion's lines are in the reciprocal axes of the conventional cell, and run from Γ up to the wave that doubles the primitive cell. A point with * is interpolated, which is least sure for the lowest branches, and can make a real mode imaginary. At ζ = 0 the longitudinal modes have their shift for that direction.", "A negative frequency is an imaginary one.", "Wavevectors q are in the reciprocal axes of the conventional cell.", "The values leave out spin–orbit coupling.", "The remaining notes are on the crystal's structure and ground state.", "In our tests on oxides, the gap in r²SCAN with a U missed measured ones by 0.5 eV on average, and was about as often too wide as too narrow.", "r²SCAN+U can choose the wrong magnetic order, or give one to a crystal that really has none."], "caution": "Some of these results are doubtful; see the notes after them.", "structure": {"cell": {"a": 5.531, "b": 5.502, "c": 5.529, "alpha": 118.97, "beta": 91.73, "gamma": 118.85}, "sites": [["Ca", "2i", 0.2704, 0.5022, 0.7416], ["Fe", "1a", 0, 0, 0], ["Te", "1f", 0.5, 0, 0.5], ["O", "2i", 0.1653, 0.538, 0.2834], ["O", "2i", 0.309, 0.1098, 0.3111], ["O", "2i", 0.3334, 0.1224, 0.8023]], "relaxed_in": "r²SCAN+U (U = 2.5 eV on Fe)", "starting_structure": "a calculated one from the Alexandria database"}, "values": {"has_imaginary_modes": true, "most_imaginary_frequency_cm-1": -116, "most_imaginary_at": "q = (0, 1/2, 0)", "highest_frequency_cm-1": 757, "optical_frequencies_at_gamma_cm-1": [108, 122, 132, 189, 200, 205, 213, 219, 233, 234, 259, 275, 304, 311, 359, 368, 386, 416, 417, 428, 466, 580, 583, 632, 636, 679, 717], "highest_longitudinal_frequency_at_gamma_cm-1": 757, "frequencies_at_zone_boundary_cm-1": {"q = (0, 1/2, 0)": [-116, 88, 124, 129, 134, 154, 159, 169, 180, 190, 207, 215, 222, 290, 296, 317, 353, 363, 366, 409, 429, 446, 476, 492, 580, 637, 641, 675, 680, 727], "q = (1/2, 1/2, 0)": [34, 108, 116, 120, 136, 136, 146, 152, 218, 221, 230, 234, 243, 244, 271, 305, 339, 350, 372, 395, 413, 449, 475, 516, 600, 611, 620, 626, 722, 744], "q = (1/2, 0, 0)": [61, 69, 88, 104, 152, 158, 162, 163, 194, 207, 219, 222, 247, 272, 275, 303, 309, 360, 372, 404, 412, 419, 498, 502, 612, 613, 614, 636, 720, 740], "q = (0, 0, 1/2)": [62, 71, 85, 129, 154, 172, 191, 195, 202, 204, 215, 240, 241, 276, 284, 303, 336, 345, 394, 396, 416, 445, 457, 474, 596, 623, 634, 641, 713, 739], "q = (0, 1/2, 1/2)": [71, 81, 100, 101, 155, 166, 189, 196, 209, 215, 216, 248, 251, 275, 287, 305, 329, 349, 389, 402, 428, 440, 458, 464, 598, 617, 636, 636, 714, 742], "q = (1/2, 0, 1/2)": [90, 111, 133, 137, 149, 152, 166, 168, 172, 186, 197, 229, 254, 272, 282, 303, 343, 362, 378, 418, 421, 434, 470, 487, 579, 637, 654, 671, 692, 721], "q = (1/2, 1/2, 1/2)": [93, 103, 136, 142, 143, 152, 153, 167, 191, 205, 236, 244, 248, 252, 284, 299, 330, 361, 389, 399, 417, 438, 471, 501, 589, 633, 650, 668, 687, 739]}, "dispersion_cm-1": {"(ζ, 0, 0)": {"ζ = 0": [0, 0, 0, 108, 122, 132, 190, 200, 210, 217, 219, 233, 234, 270, 286, 304, 314, 359, 369, 404, 415, 428, 466, 495, 579, 583, 636, 657, 717, 733], "ζ = 1/4*": [41, 53, 85, 121, 134, 150, 169, 172, 196, 201, 217, 222, 237, 275, 292, 305, 316, 360, 365, 410, 414, 422, 479, 502, 591, 593, 630, 650, 718, 737], "ζ = 1/2": [61, 69, 88, 104, 152, 158, 162, 163, 194, 207, 219, 222, 247, 272, 275, 303, 309, 360, 372, 404, 412, 419, 498, 502, 612, 613, 614, 636, 720, 740]}, "(0, ζ, 0)": {"ζ = 0": [0, 0, 0, 108, 122, 132, 190, 200, 213, 219, 233, 233, 258, 266, 276, 304, 311, 359, 369, 413, 415, 428, 466, 474, 579, 583, 636, 673, 705, 717], "ζ = 1/4*": [-83, 64, 84, 116, 133, 156, 173, 180, 192, 199, 214, 229, 238, 277, 288, 309, 337, 360, 368, 412, 419, 441, 472, 483, 581, 606, 638, 672, 693, 727], "ζ = 1/2": [-116, 88, 124, 129, 134, 154, 159, 169, 180, 190, 207, 215, 222, 290, 296, 317, 353, 363, 366, 409, 429, 446, 476, 492, 580, 637, 641, 675, 680, 727]}, "(0, 0, ζ)": {"ζ = 0": [0, 0, 0, 108, 132, 154, 190, 200, 210, 219, 227, 233, 238, 259, 288, 304, 315, 367, 375, 415, 416, 428, 453, 466, 579, 583, 633, 677, 717, 722], "ζ = 1/4*": [54, 57, 92, 126, 131, 170, 175, 190, 194, 210, 225, 237, 246, 258, 295, 300, 331, 356, 379, 411, 417, 436, 455, 469, 587, 600, 630, 667, 713, 732], "ζ = 1/2": [62, 71, 85, 129, 154, 172, 191, 195, 202, 204, 215, 240, 241, 276, 284, 303, 336, 345, 394, 396, 416, 445, 457, 474, 596, 623, 634, 641, 713, 739]}}, "density_of_states": {"bin_width_cm-1": 40, "percent_of_modes": [0, 3, 7, 9, 10, 10, 7, 7, 5, 6, 7, 5, 3, 0, 3, 6, 4, 3, 3], "percent_imaginary": 0.7}, "mean_frequency_cm-1": null, "zero_point_energy_meV_per_atom": null, "vibrational_entropy_J_per_K_mol_atoms": null, "isochoric_heat_capacity_J_per_K_mol_atoms": null}, "ground_state": {"method": "r²SCAN+U", "program": "our DFT code", "energy_above_hull_meV_per_atom": 56, "magnetic_order": "antiferromagnetic"}, "notes_on_the_results": {"notes": ["There are imaginary modes at 1 of the 8 wavevectors that were calculated. The lowest calculated mode is 116i cm⁻¹ at q = (0, 1/2, 0). It has 62% of its kinetic energy on O and 38% on Ca. O moves furthest. So the crystal would distort at 0 K, unless zero-point motion prevents it. Heat can make such a structure stable, which harmonic phonons can't show.", "The sums over the modes don't count as values, since they need every mode to be real. With every imaginary mode, which is 0.7% of all, taken as a real one of the same size, the sums over the zone give a mean frequency of 340 cm⁻¹, a zero-point energy of 63.2 meV per atom, and at 298 K an entropy of 20.5 and a heat capacity of 19.5 J/(K·mol of atoms). The lowest gap in the spectrum runs from 519 to 579 cm⁻¹.", "The forces are those of its calculated antiferromagnetic order at 0 K."]}, "run_times": {"this_property": ["Our DFT code, r²SCAN+U single point, 151 runs (spin-polarised): from 17 s (20 atoms, 108 k-points) to 93 s (40 atoms, 54 k-points) on 16 vCPUs, summing to 2.1 h.", "Our DFT code, PBEsol+U single point, 4 runs (20 atoms, spin-polarised): from 11 s (24 k-points, light settings) to 17 s (36 k-points) on 4 vCPUs (AMD EPYC), summing to 57 s.", "Our DFT code, PBEsol+U single point (20 atoms, 150 k-points, spin-polarised): 17 s on 16 vCPUs (AMD EPYC).", "Our DFT code, PBEsol+U search for the lowest filling of the orbitals, 2 runs (20 atoms, 12 k-points, spin-polarised, light settings): 9 to 11 s each on 4 vCPUs (AMD EPYC).", "Our DFT code, PBEsol+U relaxation (20 atoms, 36 k-points, spin-polarised, 6 steps): 16 s on 16 vCPUs (AMD EPYC).", "Our DFT code, PBEsol+U single point with band energies, 2 runs (20 atoms, 150 k-points, spin-polarised): 18 s (bands at 16 k-points) and 39 s (bands at 147 k-points) on 16 vCPUs (AMD EPYC).", "Our DFT code, PBEsol+U DFPT permittivity and Born charges with their ground state (20 atoms, 96 k-points, further k-points of its own for the field's response, spin-polarised): 3.7 min on 16 vCPUs (AMD EPYC).", "phonopy, phonon spectrum and thermal properties from given force constants (10 atoms): 5 s on 4 vCPUs (AMD EPYC).", "phonopy, phonon density of states from given force constants (10 atoms): 3 s on 4 vCPUs (AMD EPYC).", "phonopy, phonon dispersion from given force constants (10 atoms): 2 s on 4 vCPUs (AMD EPYC).", "Together these used 35 vCPU-hours."]}}